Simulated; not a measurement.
{"material": "amorphous SiO₂/largely crystalline HfO₂ with an oxide layer of 75% Ta and 25% Ca", "family": "dipole layers between amorphous silica and largely crystalline hafnia", "design": {"dopant": "Ca", "codopant": "Ta", "share": 75}, "added_cations_1e14_per_cm2": {"Ca": 1.81, "Ta": 5.44}, "method": "Learned potentials made this structure. NEP89 quenched the two films, and PET-MAD relaxed them, and then, with every mass set to 25 u, melted the middle of the stack at 5000 K, held it at 3200 K for 4.5 ps, cooled it to 1400 K in 9 ps and then to 100 K, and relaxed it. r²SCAN at 500 eV (PAW, Γ point, dipole correction) then relaxed it for up to 12 steps, towards 0.12 eV/Å. Atoms tagged 0 stayed where the potentials put them, and those tagged 2 moved as one body. The undoped stacks' and crystalline oxides' values were calculated beforehand in the DFT code, with the same PAW files. A threshold shift is the vacuum step of a blank, which is the same stack with a layer of HfO₂, less this stack's.", "check_against_measurements": "This method missed its check: for six elements, differences between mean shifts were 0.32 V off, where 0.25 was allowed and predicting no change gives 0.44. That supports a large change's direction, and not its size. The other quantities are unchecked. No measured shift was compared for Ca.", "limits": "There is no silicon channel, gate metal or fixed charge, and the layer was put at the interface by hand. The potentials have no explicit long-range electrostatics. PET-MAD's energies favour large dipoles more than r²SCAN's do, so it probably exaggerates differences between layers. The slab's free faces can set its gap. The melt's height is fixed by an assumed volume for each oxide, which the added thickness mostly repeats.", "note": "This is one small glass. Its step scatters from glass to glass by 0.6 to 1.2 V, depending on the layer, so only the mean of many is a prediction. A state's shares are as the DFT code divides it among the atoms, and another division would give other shares.", "zero_of_the_shifts": "The blank only adds HfO₂ to HfO₂, which should shift nothing, yet its vacuum step lies 0.26 ± 0.05 V from that of the stack with no layer, for an unknown cause. So the zero of these shifts is unsure by about that much, and those from the blank were mostly more negative than the measured ones.", "threshold_shift_of_all_cells_V": {"mean": -0.268, "standard_error": 0.07, "cells": 128, "mean_from_the_stack_with_no_layer": -0.003}, "r2SCAN": {"vacuum_step_hafnia_less_silica_eV": -0.78, "slab_gap_eV": 3.588, "highest_filled_state_shares": {"O": 0.96, "Si": 0.0, "Hf": 0.02, "Ta": 0.01, "Ca": 0.01}, "lowest_empty_state_shares": {"O": 0.36, "Si": 0.0, "Hf": 0.13, "Ta": 0.5, "Ca": 0.01}, "threshold_shift_V": -0.809, "largest_force_left_eV_per_angstrom": 0.058, "dopants": {"Ca": {"effective_coordination_number": 5.47, "oxygen_bond_angstrom": 2.389, "share_of_its_oxygens_on_Si": 0.0, "share_of_its_oxygens_on_Hf": 0.6}, "Ta": {"effective_coordination_number": 5.25, "oxygen_bond_angstrom": 1.962, "share_of_its_oxygens_on_Si": 0.07, "share_of_its_oxygens_on_Hf": 0.72}}, "Si_O_Si_bridges": 47, "oxygens_on_one_Si": 2, "O_O_bonds": 0}, "structure_from_the_learned_potentials": {"cell_angstrom": [10.5, 10.5, 30.0], "elements": "O Si O O Si O O O O O O O Si Si O O Si Si O O Si O O O O O O Si Si O Si Si O Si Si Si O Si O O O Si Si O O O O O Si Si O O Si Si O O O O O O Si O O O O Si O O O O Si O O O O Hf O O Hf O O O O O O O Hf O O O O O O Hf O O O O Hf O O O Hf Hf O O Hf Hf O O O O O O O O Hf O Hf O Hf Hf O Hf O Hf O Hf O Hf Hf O Hf O O Hf O Hf Hf O O Hf O Hf O O O O O Ta O O O O O Ta Ca O Ta Ta O Ta O O O O O Ta Ca", "tags": "1110101000100111000001001001111110110001010111110001001000010100101100101222221122111122212121221122121111222111111212221222212121112121222112111111111111111111111111111", "positions_angstrom": [[2.368, 5.31, 10.508], [2.134, 8.156, 12.133], [10.145, 1.898, 11.342], [10.174, 3.996, 5.482], [6.002, 1.549, 12.071], [6.128, 1.006, 5.959], [5.709, 1.473, 10.478], [4.032, 7.667, 8.583], [0.287, 7.834, 7.797], [8.171, 8.088, 8.147], [5.402, 0.159, 12.688], [9.475, 1.37, 5.873], [5.433, 10.312, 6.854], [2.926, 4.002, 9.692], [9.89, 8.499, 10.132], [8.964, 10.152, 11.845], [9.619, 8.668, 8.547], [2.504, 10.096, 7.115], [2.319, 4.42, 5.86], [2.261, 8.677, 6.313], [0.765, 8.012, 6.253], [7.018, 6.97, 10.252], [1.303, 0.606, 6.742], [10.314, 9.224, 5.642], [7.554, 5.984, 12.761], [5.412, 8.695, 6.536], [7.575, 3.194, 5.783], [2.064, 5.195, 12.124], [4.865, 9.24, 12.104], [4.172, 3.5, 10.567], [6.497, 6.63, 11.747], [8.723, 1.131, 11.28], [10.011, 4.195, 10.112], [4.936, 7.294, 7.279], [4.628, 4.12, 11.994], [0.471, 3.206, 10.925], [6.409, 2.52, 8.086], [6.594, 1.3, 9.147], [6.242, 6.45, 7.726], [1.73, 2.889, 9.915], [8.523, 5.543, 8.705], [9.897, 8.854, 11.726], [10.264, 0.127, 6.526], [8.105, 1.163, 9.764], [0.899, 4.063, 12.249], [3.489, 8.72, 12.849], [5.376, 5.487, 11.609], [5.944, 8.06, 12.308], [9.132, 2.937, 6.19], [0.816, 5.0, 6.114], [6.099, 10.469, 8.336], [2.376, 7.969, 10.552], [6.217, 2.586, 6.46], [9.75, 4.507, 8.579], [1.793, 6.674, 12.727], [9.269, 3.171, 7.794], [0.504, 5.069, 7.712], [4.152, 6.164, 6.402], [0.719, 6.55, 5.549], [4.493, 9.429, 10.531], [3.755, 4.588, 6.633], [3.353, 4.575, 12.888], [2.544, 9.824, 8.707], [3.454, 4.271, 8.196], [0.911, 9.193, 12.258], [7.463, 6.754, 8.718], [5.378, 2.892, 12.73], [7.604, 1.722, 12.305], [3.888, 0.28, 6.713], [4.923, 3.544, 6.134], [3.375, 8.743, 9.576], [9.679, 10.195, 7.989], [1.185, 0.698, 20.589], [2.625, 2.466, 22.498], [10.399, 2.458, 22.693], [4.029, 7.707, 22.989], [2.657, 0.709, 24.45], [7.909, 0.71, 24.45], [10.196, 4.161, 19.339], [3.798, 7.827, 20.852], [10.393, 5.954, 22.698], [7.903, 4.208, 24.464], [3.893, 6.056, 19.05], [5.684, 2.366, 19.12], [3.894, 9.428, 18.729], [3.437, 9.142, 15.614], [9.276, 4.204, 22.989], [2.653, 4.206, 24.459], [0.218, 0.703, 24.508], [10.382, 6.051, 14.776], [2.616, 5.952, 22.501], [9.043, 7.646, 20.856], [7.866, 5.952, 22.503], [7.591, 5.946, 20.406], [7.876, 2.468, 22.503], [10.4, 9.452, 22.69], [1.996, 4.394, 15.889], [6.417, 4.309, 20.389], [1.367, 2.457, 24.081], [7.906, 7.705, 24.454], [1.347, 7.77, 20.36], [5.464, 7.712, 24.518], [5.114, 7.724, 19.142], [2.745, 10.233, 17.019], [1.295, 9.872, 18.509], [8.911, 4.2, 20.931], [4.029, 4.208, 22.988], [6.618, 2.46, 24.086], [5.145, 9.457, 22.697], [7.966, 5.28, 15.472], [9.041, 0.656, 20.777], [10.122, 7.427, 17.127], [6.57, 9.257, 18.657], [3.746, 4.132, 20.812], [2.183, 6.92, 16.369], [0.214, 7.706, 24.513], [4.01, 7.235, 15.64], [5.469, 0.708, 24.511], [9.281, 7.703, 22.986], [5.462, 4.208, 24.517], [7.717, 9.39, 20.418], [4.035, 0.71, 22.985], [2.654, 7.705, 24.456], [6.613, 5.958, 24.089], [5.15, 2.461, 22.696], [7.383, 2.495, 20.443], [5.142, 5.96, 22.702], [2.514, 9.582, 20.352], [2.623, 9.456, 22.5], [2.447, 5.92, 20.375], [10.277, 7.527, 19.149], [6.449, 6.164, 18.588], [1.366, 9.453, 24.081], [6.552, 0.568, 20.369], [7.875, 9.456, 22.501], [2.477, 2.475, 20.4], [0.212, 4.204, 24.515], [9.286, 0.705, 22.983], [6.616, 9.457, 24.083], [3.7, 0.791, 20.779], [6.91, 0.853, 17.15], [1.362, 5.952, 24.085], [6.497, 7.694, 20.663], [5.037, 4.309, 18.68], [0.897, 2.367, 18.853], [7.99, 8.044, 15.175], [4.577, 5.17, 16.762], [1.796, 1.394, 16.249], [9.06, 5.858, 19.026], [6.372, 5.788, 16.478], [5.344, 7.638, 17.003], [6.627, 4.019, 17.326], [5.565, 6.35, 14.79], [9.699, 0.787, 17.323], [1.209, 4.182, 20.668], [10.222, 0.678, 19.112], [8.279, 9.466, 16.88], [8.83, 2.523, 19.027], [1.755, 3.04, 17.077], [0.651, 5.932, 16.472], [4.182, 1.012, 17.329], [8.625, 6.671, 14.191], [9.254, 9.357, 19.007], [9.402, 7.716, 12.72], [10.42, 4.011, 17.168], [3.142, 3.278, 18.399], [1.061, 5.79, 18.698], [5.644, 0.567, 18.432], [8.314, 2.706, 16.744]]}, "structure_after_r2SCAN": {"cell_angstrom": [10.5, 10.5, 30.0], "elements": "O Si O O Si O O O O O O O Si Si O O Si Si O O Si O O O O O O Si Si O Si Si O Si Si Si O Si O O O Si Si O O O O O Si Si O O Si Si O O O O O O Si O O O O Si O O O O Si O O O O Hf O O Hf O O O O O O O Hf O O O O O O Hf O O O O Hf O O O Hf Hf O O Hf Hf O O O O O O O O Hf O Hf O Hf Hf O Hf O Hf O Hf O Hf Hf O Hf O O Hf O Hf Hf O O Hf O Hf O O O O O Ta O O O O O Ta Ca O Ta Ta O Ta O O O O O Ta Ca", "tags": "1110101000100111000001001001111110110001010111110001001000010100101100101222221122111122212121221122121111222111111212221222212121112121222112111111111111111111111111111", "positions_angstrom": [[2.376, 5.309, 10.522], [2.135, 8.124, 12.125], [10.146, 1.937, 11.322], [10.174, 3.996, 5.482], [5.99, 1.559, 12.058], [6.128, 1.006, 5.959], [5.695, 1.467, 10.469], [4.032, 7.667, 8.583], [0.287, 7.834, 7.797], [8.171, 8.088, 8.147], [5.395, 0.164, 12.682], [9.475, 1.37, 5.873], [5.433, 10.312, 6.854], [2.949, 4.012, 9.7], [9.878, 8.493, 10.147], [9.002, 10.224, 11.811], [9.619, 8.668, 8.547], [2.504, 10.096, 7.115], [2.319, 4.42, 5.86], [2.261, 8.677, 6.313], [0.765, 8.012, 6.253], [6.966, 6.984, 10.216], [1.303, 0.606, 6.742], [10.314, 9.224, 5.642], [7.671, 5.991, 12.62], [5.412, 8.695, 6.536], [7.575, 3.194, 5.783], [2.068, 5.183, 12.138], [4.896, 9.238, 12.079], [4.219, 3.544, 10.56], [6.523, 6.645, 11.731], [8.728, 1.182, 11.242], [10.045, 4.225, 10.108], [4.936, 7.294, 7.279], [4.643, 4.144, 12.008], [0.495, 3.23, 10.922], [6.409, 2.52, 8.086], [6.594, 1.3, 9.147], [6.242, 6.45, 7.726], [1.761, 2.893, 9.93], [8.523, 5.543, 8.705], [9.889, 8.898, 11.735], [10.264, 0.127, 6.526], [8.111, 1.194, 9.734], [0.9, 4.061, 12.263], [3.545, 8.613, 12.856], [5.368, 5.53, 11.663], [6.028, 8.117, 12.261], [9.132, 2.937, 6.19], [0.816, 5.0, 6.114], [6.099, 10.469, 8.336], [2.384, 7.956, 10.55], [6.217, 2.586, 6.46], [9.75, 4.507, 8.579], [1.764, 6.662, 12.718], [9.269, 3.171, 7.794], [0.504, 5.069, 7.712], [4.152, 6.164, 6.402], [0.719, 6.55, 5.549], [4.467, 9.439, 10.534], [3.755, 4.588, 6.633], [3.353, 4.558, 12.89], [2.544, 9.824, 8.707], [3.454, 4.271, 8.196], [0.928, 9.174, 12.258], [7.463, 6.754, 8.718], [5.378, 2.897, 12.732], [7.593, 1.751, 12.258], [3.888, 0.28, 6.713], [4.923, 3.544, 6.134], [3.369, 8.739, 9.57], [9.679, 10.195, 7.989], [1.141, 1.108, 20.387], [2.571, 2.895, 22.279], [10.346, 2.886, 22.474], [3.976, 8.136, 22.769], [2.604, 1.138, 24.23], [7.855, 1.138, 24.23], [10.182, 4.572, 19.115], [3.766, 8.255, 20.619], [10.339, 6.383, 22.478], [7.849, 4.637, 24.245], [3.904, 6.46, 18.848], [5.683, 2.754, 18.934], [3.908, 9.876, 18.5], [3.538, 9.688, 15.358], [9.222, 4.633, 22.769], [2.6, 4.635, 24.24], [0.165, 1.131, 24.289], [10.288, 6.205, 14.742], [2.563, 6.38, 22.282], [9.019, 8.068, 20.631], [7.813, 6.381, 22.284], [7.581, 6.374, 20.17], [7.822, 2.897, 22.284], [10.346, 9.881, 22.47], [2.078, 4.823, 15.753], [6.411, 4.731, 20.206], [1.313, 2.886, 23.862], [7.852, 8.134, 24.235], [1.33, 8.191, 20.134], [5.411, 8.141, 24.299], [5.09, 8.145, 18.904], [2.771, 10.692, 16.785], [1.319, 10.323, 18.291], [8.887, 4.615, 20.694], [3.976, 4.637, 22.769], [6.564, 2.889, 23.866], [5.092, 9.886, 22.477], [7.812, 5.228, 15.216], [9.002, 1.082, 20.554], [10.273, 7.913, 16.905], [6.57, 9.65, 18.415], [3.718, 4.561, 20.614], [2.242, 7.36, 15.923], [0.161, 8.134, 24.294], [4.052, 7.763, 15.258], [5.415, 1.137, 24.292], [9.227, 8.132, 22.766], [5.408, 4.637, 24.298], [7.689, 9.789, 20.199], [3.981, 1.139, 22.765], [2.6, 8.134, 24.236], [6.559, 6.386, 23.869], [5.097, 2.89, 22.476], [7.378, 2.901, 20.22], [5.089, 6.389, 22.483], [2.495, 10.017, 20.121], [2.57, 9.884, 22.281], [2.455, 6.35, 20.163], [10.279, 7.973, 18.93], [6.47, 6.642, 18.373], [1.312, 9.881, 23.861], [6.531, 0.958, 20.144], [7.822, 9.884, 22.282], [2.447, 2.893, 20.189], [0.158, 4.633, 24.295], [9.232, 1.133, 22.764], [6.562, 9.886, 23.863], [3.667, 1.221, 20.559], [6.924, 1.24, 16.933], [1.308, 6.381, 23.866], [6.464, 8.114, 20.454], [5.045, 4.694, 18.522], [0.904, 2.774, 18.642], [7.796, 7.832, 15.469], [4.645, 5.452, 16.61], [1.818, 1.822, 15.992], [9.094, 6.291, 18.794], [6.361, 6.138, 16.304], [5.228, 8.0, 16.77], [6.741, 4.461, 17.325], [5.548, 6.648, 14.565], [9.707, 1.169, 17.09], [1.185, 4.632, 20.429], [10.194, 1.111, 18.885], [8.273, 9.816, 16.665], [8.861, 2.907, 18.817], [1.788, 3.429, 16.886], [0.773, 6.346, 16.355], [4.197, 1.469, 17.114], [8.541, 6.7, 14.2], [9.24, 9.776, 18.789], [9.284, 7.917, 12.828], [10.47, 4.414, 16.971], [3.151, 3.666, 18.24], [1.109, 6.226, 18.43], [5.65, 0.968, 18.211], [8.298, 3.134, 16.506]]}, "run_times": ["melt and quench of 2 cells with the learned potential PET-MAD, 64 runs (169 atoms): 2,121 to 4,996 s each on 4 vCPUs (AMD EPYC, Intel Xeon).", "r²SCAN relaxation, 128 runs (169 atoms): 104 to 1,045 s each on 16 vCPUs (AMD EPYC, Intel Xeon).", "HSE06 single point, 4 runs (169 atoms): 406 to 755 s each on 16 vCPUs (AMD EPYC)."]}